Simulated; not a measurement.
{"formula": "PtOF2", "space_group": "Pca2_1", "property": "point defect", "of": {"defect": "interstitial H"}, "method": {"name": "HSE06 supercell at one k-point, with the atoms held where r²SCAN+rVV10 left them after a search in PBEsol, and corrected for its size", "program": "VASP 6.6.1, with our DFT code for the band gap and the permittivities, and pydefect 0.10.1 for the correction", "known_error": "Hydrogen's levels were 0.09 eV from measured ones on average in eight semiconductors."}, "notes": ["Charges from +1 to −1 were calculated, in a supercell of 64 atoms whose images lie 9.8 Å apart. There, at one mean-value k-point, away from Γ, VASP relaxed 16 defect structures with PBEsol, and then, with r²SCAN+rVV10, the best at each charge that the defect held. A relaxation stops, often at its first step in the second functional, once it is predicted to gain under 4 meV more in the first or 8 meV in the second, and that gain is counted. One that runs out of steps may have up to 50 meV left. The size correction (after Kumagai and Oba) uses a static permittivity of 4.4 to 8.6 by axis.", "Only its likeliest places were calculated, so a lower one may have been missed. Only the nearest neighbours are listed, so longer bonds may be left out.", "In such a compound of Pt, HSE06's gap may be too wide as well as too narrow, and the levels' depths err with it.", "The remaining notes are on the crystal's structure and ground state.", "With spin–orbit coupling a gap in r²SCAN+rVV10 is usually too narrow, so it needn't be nearer the real one than the gap without."], "caution": "Some of these results are doubtful; see the notes after them.", "values": {"host_band_gap_eV": 2.42, "stable_charges": [1, 0], "transition_levels": [{"charges": "+1/0", "above_valence_band_eV": null, "below_conduction_band_eV": null}]}, "structure": {"cell": {"a": 4.895, "b": 7.478, "c": 4.938}, "sites": [["Pt", "4a", 0.007, 0.1625, 0], ["O", "4a", 0.1461, 0.0721, 0.3508], ["F", "4a", 0.1541, 0.3816, 0.1218], ["F", "4a", 0.1644, 0.7339, 0.1675]], "relaxed_in": "r²SCAN+rVV10", "starting_structure": "a calculated one from the Open Quantum Materials Database"}, "ground_state": {"method": "r²SCAN+rVV10", "program": "our DFT code", "energy_above_hull_meV_per_atom": 40, "magnetic_order": "none"}, "notes_on_the_results": {"notes": ["VASP then ran HSE06 on two of the defect's structures and on the perfect cell, with the atoms held. Those are the states that were stable in r²SCAN or might become so, and the hybrid hasn't tested any other charge. The valence-band top is the perfect cell's highest level, moved by r²SCAN's step from its k-point to the true top, and the gap of 2.4 eV is HSE06's by our DFT code. These values leave out spin–orbit coupling, which narrows the ground state's gap by 0.18 eV.", "A carrier is widely spread in the hybrid. In so small a cell its exchange with itself and the size correction then make its level too deep, so that isn't settled.", "As the Fermi level rises through the gap, the defect's charge goes from +1 to 0. (+1/0) isn't settled, and came out 1.77 eV above the valence-band top and 0.64 eV below the conduction-band bottom. No negative state was found to be stable in the gap.", "Counting from the valence-band top, the study from r²SCAN+rVV10's energies, in the same gap, has (+1/0) not settled.", "At a charge of +1, it has 2 F at 1.09 to 1.28 Å. At a charge of 0, with one unpaired electron and 39% of the atoms' spin on one Pt, it has 2 F at 1.07 to 1.26 Å.", "At a charge of 0, HSE06 leaves a force of 1.1 eV/Å, net of any in the perfect cell, on an atom, so that state might gain up to some tenths of an eV by relaxing. At a charge of 0 a carrier has a wide orbital, which in so small a cell gains up to 0.18 eV too much by exchange with itself, so it may be bound that much less.", "The remaining notes are on the crystal's structure and ground state.", "In our tests on compounds of Rh, Ir, Pd, Pt or Au with oxygen or a halogen, so narrow a gap in r²SCAN+rVV10 was typically 45 to 65% narrower than HSE06's, which may itself be too wide."]}, "run_times": {"this_property": ["Our DFT code, r²SCAN single point, 2 runs (16 atoms): 10 s (75 k-points) and 19 s (216 k-points) on 4 vCPUs (AMD EPYC).", "Our DFT code, r²SCAN single point with band energies (16 atoms, 75 k-points, bands at 95 k-points): 14 s on 16 vCPUs (AMD EPYC).", "Our DFT code, r²SCAN single point with band energies (16 atoms, 75 k-points, bands at 28 k-points): 15 s on 4 vCPUs (AMD EPYC).", "Our DFT code, HSE06 single point with band energies (16 atoms, 96 k-points, bands at 1 k-point): 93 s on 16 vCPUs (AMD EPYC).", "Our DFT code, r²SCAN single point with band energies (16 atoms, 96 k-points, bands at 4 k-points): 16 s on 4 vCPUs (AMD EPYC).", "Our DFT code, r²SCAN DFPT Γ-point phonons, permittivity and Born charges with their ground state (16 atoms, 150 k-points, further k-points of its own for the field's response): 90 s on 16 vCPUs (AMD EPYC).", "pydefect, finite-size charge corrections, 17 runs: 2 to 4 s each on 4 vCPUs, summing to 36 s.", "Its runs, timed or not, include those on the perfect crystal, and the semilocal search for the defect's structures."]}}